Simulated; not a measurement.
{"formula": "K2TiF5", "space_group": "Pnma", "property": "refractive index and optical absorption", "method": {"name": "r²SCAN+U by independent particles, moved to HSE06's gap, without excitons, local fields, phonons or spin–orbit coupling", "program": "dft", "known_error": "We have no test on magnets, and in our tests on 54 other crystals with direct gaps over 1.2 eV, it missed the refractive index measured below the gap by 3% on average."}, "notes": ["In a magnet one shift for all transitions is crude, and those within an ion's own shell, which colour many such crystals, are missing.", "The onsets share the error of HSE06's gap. In our tests on 44 magnetic insulators of 3d metals, HSE06 missed the measured gap, mostly an edge of absorption, by 0.7 eV on average, and was usually too wide.", "The remaining notes are on the crystal's structure and ground state.", "In our tests on five chlorides and bromides, the gap in r²SCAN with a U was up to 1.5 eV too narrow. We have tested no fluoride, whose gap may be several eV too narrow.", "r²SCAN+U can choose the wrong magnetic order, or give one to a crystal that really has none.", "A U can give moments to a compound with one d electron that really has none, as it does the metal SrVO₃, and VO₂, whose ions really pair."], "caution": "Some of these results are doubtful; see the notes after them.", "values": {"refractive_index_at_long_wavelengths": 1.47, "electronic_permittivity": 2.16, "refractive_index_at_589_nm": 1.48, "refractive_index_at_589_nm_by_polarisation": {"along a": 1.5, "along b": 1.46, "along c": 1.48}, "birefringence_at_long_wavelengths": 0.035, "birefringence_at_589_nm": 0.034, "abbe_number": 65, "onset_of_direct_absorption_at_1_per_μm_eV": 3.39, "onset_above_band_gap_eV": 0.14, "onset_of_direct_absorption_at_10_per_μm_eV": 7.97, "direct_absorption_at_589_nm_per_μm": 0, "efficiency_of_an_ideal_solar_cell_0.5_μm_thick_by_direct_absorption_percent": 0.9}, "structure": {"cell": {"a": 5.969, "b": 7.561, "c": 10.755}, "sites": [["K", "4c", 0.0146, 0.25, 0.3598], ["K", "4c", 0.418, 0.25, 0.7963], ["Ti", "4a", 0, 0, 0], ["F", "4c", 0.1253, 0.25, 0.9893], ["F", "8d", 0.1239, 0.5285, 0.8283], ["F", "8d", 0.2175, 0.0668, 0.5692]], "relaxed_in": "r²SCAN+U (U = 1.4 eV on Ti)", "starting_structure": "a calculated one from the Materials Project"}, "ground_state": {"method": "r²SCAN+U", "program": "dft", "energy_above_hull_meV_per_atom": 10, "magnetic_order": "ferromagnetic", "kind_of_order_is_decided_in_this_method": false}, "notes_on_the_results": {"notes": ["Every transition is moved up by 1.28 eV, which makes the least direct gap 3.25 eV, as in HSE06. That is also its band gap.", "The transition across r²SCAN+U's least direct gap, at Γ, is forbidden or nearly so: its Kane energy 2|p|²/m is under 0.01 eV. No transition at that point up to 3.0 eV higher has a mean Kane energy of 1 eV.", "Some polarisation reaches 1 per μm at 3.36 eV, but from 6.13 to 7.45 eV none does, and only at 7.98 eV do they all. By axis, it is first reached at 7.88 eV along a, 3.36 eV along b and 7.45 eV along c. In between, the strongest absorption falls back to 0.00 per μm, at 4.03 eV.", "Up to 10 eV, the mean ε₂, smoothed, has peaks of 0.99 at 8.3 eV and 1.3 at 8.9 eV.", "A weaker band lies below the main absorption, and the onset at 1 per μm may be either's.", "The remaining notes are on the crystal's structure and ground state.", "The magnetic order is undecided, since the lowest states are too close to rank with confidence."]}, "run_times": {"this_property": ["HSE06 single point with band energies (32 atoms, 18 k-points, bands at 6 k-points, spin-polarised): 1.7 min on 16 vCPUs (AMD EPYC).", "r²SCAN+U single point with independent-particle optics, 2 runs (32 atoms, 80 k-points, spin-polarised): 65 s (1 k-point for the optics, 67 empty bands) and 25 min (121 empty bands) on 16 vCPUs (AMD EPYC).", "Together these used 7.4 vCPU-hours."]}}